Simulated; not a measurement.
{"fragment": "CHOH", "formula": "CH2O", "covered_by": "CO*, 6 in the cell, or 6.0 a nm²", "face": "Rh(111)", "about": "Part of a network of reactions for the thermal atomic layer deposition of Rh on itself. The slab was cut from the crystal at rev-vdW-DF2's lattice (a = 3.811 Å), and is 6.6 Å thick, with its lowest 50% of atoms held. In rev-vdW-DF2's tests of this slab with Cl, CO and an adatom, a finer k-mesh than the energies' moved an energy of adsorption by up to 0.01 eV (0.6%), a wider cell (where the site was the same) by 0.04 eV (2.1%), and more held layers by 0.06 eV (3.0%), where the percentages are of those energies' mean size. The clean slab has no moment in rev-vdW-DF2, but r²SCAN+rVV10 has a magnetic state that is 3 meV an atom lower, which isn't used.", "method": "Plane-wave PAW DFT in our DFT code. rev-vdW-DF2 made the structures and vibrations, from starts that learned potentials proposed, and r²SCAN+rVV10, optB88-vdW and RPBE are single points on those structures. optB88-vdW is close kin to rev-vdW-DF2, so their agreement shows little. RPBE has no dispersion, so it binds large fragments too weakly, to the slab and to each other. A star marks what is adsorbed. Energies are electronic, with no zero-point energy unless they say so. PET-MAD ran with D3 dispersion. The slab is Rh64, with its lowest 32 atoms held, in a cell of 1.01 nm² by 22.5 Å, with a dipole correction. Its k-mesh is 2×2 shifted for structures and 3×3 shifted for energies, which are extrapolated from a Gaussian smearing of 0.2 eV. Each energy had a search for lower electronic states. rev-vdW-DF2's also tested for a magnet, and the other methods have spin only where it found one. In a bond or a structure the slab's atoms are marked (s) and the layer's (l), and z is from the slab's highest atom under the layer alone. Atoms count as bonded within 1.22 times the sum of their covalent radii plus 0.1 Å, and hollows of different stacking aren't told apart. Wavenumbers are with the slab held still, so by the reduced mass the stretch of a bond to one of its atoms is too low, by up to about half where that atom is much the lighter. The layer is held still too, so the stretch of a heavy atom's bond to one of its light atoms can be several times too low. The layer's copies are spectators, and whatever the equation names is added to them. Every structure has that same count, which stay whole on the slab but are arranged anew, and its energy is taken against the layer alone, as its own search arranged it, which needn't be the lowest way. What is added can squeeze the spectators into the rest of a small cell, which can cost more than on a wide face at this coverage. Only a metal atom that is added, bare or in a complex, may bond to spectators, and not if one of its ligands is their like. Any other bond to one counts as another species, and so as another step. Whether such a layer would form, or last at a process's temperature, isn't tested here.", "the_layer_alone_in_rev-vdW-DF2": {"copies_by_their_bonds": {"C to 3 Rh": 6}}, "known_errors": ["Against 9 binding energies of H, O and small molecules on Ru, Rh and Ir, derived from measurements, the mean absolute error was 0.33 eV (29% of the mean size) in rev-vdW-DF2, 0.49 (43%) in r²SCAN+rVV10, 0.33 (29%) in optB88-vdW and 0.29 (25%) in RPBE. In rev-vdW-DF2, all of them were too strong. RPBE's error is mostly that of NH₃ and two alkanes, which it binds too weakly or not at all. In rev-vdW-DF2, 7 differences between them of over 0.2 eV (0.61 on average) were 25% off, and 100% had the right sign. So rev-vdW-DF2 missed our pass mark (0.2 eV and 25%, with differences under 50% off and 85% right in sign). Trends between faces are barely tested. No measured case had a halogen, a precursor or a large ligand, or was on Mo or a compound.", "That check is of clean faces. Among spectators only two values were checked, water's binding among O on Ru and CO's barrier to burning among O on Rh (with 0.44 of a layer, against the measured 0.5), and the mean absolute error was 0.18 eV (20% of the mean size) in rev-vdW-DF2, 0.33 (37%) in r²SCAN+rVV10, 0.18 (21%) in optB88-vdW and 0.27 (30%) in RPBE. These are too few for a pass.", "A lower arrangement may exist. A fragment that is no step's reactant has seldom had such a start.", "Of 161 random states and tops on covered faces, a search twice as long from another seed found one lower by over 0.1 eV for 29 (18%), by 1.12 eV at most, and only a higher one for 25. It found one for 1 of the 2 that had none.", "In 14 random cases with no spin in the narrower cells, VASP's r²SCAN+rVV10 gave the saddles' heights over their two ends within 0.008 eV of this program's on average (1.0% of their mean size), and 0.04 eV at worst."], "search": "The learned potential PET-MAD relaxed 72 starts, and then 32 changes to the lowest. Some were set aside, as it broke up (3 starts); it bonded to a spectator (2 starts). Another learned potential relaxed the lowest again. DFT relaxed 5 of the proposed structures.", "reaction": "CH4(g) + H2O(g) → CHOH* + 2 H2(g)", "its_energy_eV": {"covered": {"rev-vdW-DF2": 1.02, "r²SCAN+rVV10": 1.01, "optB88-vdW": 1.01, "RPBE": 1.97, "range": "0.96 eV, 77% of their mean size (0.01 eV without RPBE)", "signs": "agree"}, "clean": {"rev-vdW-DF2": 1.21, "r²SCAN+rVV10": 1.27, "optB88-vdW": 1.21, "RPBE": 1.91}}, "rise_from_the_clean_face_eV": {"rev-vdW-DF2": -0.19, "r²SCAN+rVV10": -0.27, "optB88-vdW": -0.2, "RPBE": 0.05, "range": "0.32 eV, 180% of their mean size (0.08 eV without RPBE)", "signs": "differ, but only by RPBE's"}, "in_rev-vdW-DF2": {"bonded": "C to 2 Rh; O to 1 Rh", "bonded_on_the_clean_face": "C to 2 Rh", "bonds_to_the_slab_Å": {"C1–Rh(s)": [2.02, 2.06], "O3–Rh(s)": [2.3]}, "own_bonds_Å": {"C1–H2": 1.1, "C1–O3": 1.41, "O3–H4": 0.99}, "bader_charge_e": -0.03, "bader_charges_e": {"C1": 0.3, "H2": 0.1, "O3": -1.04, "H4": 0.6}, "work_function_eV": {"the_layer_alone": 6.9, "with_it": 6.43}, "wavenumbers_cm-1": "144 203 285 424 492 565 788 965 1119 1268 2961 3464", "to_the_nearest_spectators_Å": ["H2–O(l) 2.83", "C1–C(l) 2.86", "C1–C(l) 2.96"], "structure_Å": "C1 0.00 0.00 1.56; H2 -0.09 -0.73 2.39; O3 0.07 1.32 2.04; H4 -0.63 1.49 2.71; Rh(s) -1.35 -0.27 0.03; Rh(s) 1.29 -0.29 0.04; Rh(s) 0.03 2.06 -0.14; O(l) -1.36 -3.25 2.52; C(l) -2.81 0.50 1.35; C(l) 2.75 -1.10 1.37"}, "run_times": ["a search for a fragment's layers with the learned potential PET-MAD (104 atoms): 1,546 s on 16 vCPUs (AMD EPYC).", "anneals by molecular dynamics, and relaxations with a learned potential, and not DFT (76 atoms): 81 s on one shared H100.", "relaxations with a learned potential, and not DFT, 2 runs (76 to 80 atoms): 2 s each on one shared H100.", "rev-vdW-DF2 relaxation of a slab in our DFT code, 10 runs (76 to 80 atoms): 43 to 210 s each on 16 vCPUs (AMD EPYC, Intel Xeon).", "rev-vdW-DF2 single point on a slab in our DFT code, with a search for lower electronic states, 4 runs (76 to 80 atoms): 33 to 612 s each on 16 vCPUs (AMD EPYC, Intel Xeon).", "a search for a fragment's poses with the learned potential PET-MAD (68 atoms): 130 s on 16 vCPUs (AMD EPYC).", "a search for a fragment's poses among spectators with the learned potential PET-MAD (80 atoms): 233 s on 16 vCPUs (AMD EPYC).", "r²SCAN+rVV10 single point on a slab in our DFT code, with a search for lower electronic states, 2 runs (76 to 80 atoms): 191 to 629 s each on 16 vCPUs (AMD EPYC, Intel Xeon).", "optB88-vdW single point on a slab in our DFT code, with a search for lower electronic states, 2 runs (76 to 80 atoms): 56 to 211 s each on 16 vCPUs (AMD EPYC, Intel Xeon).", "RPBE single point on a slab in our DFT code, with a search for lower electronic states, 2 runs (76 to 80 atoms): 45 to 52 s each on 16 vCPUs (AMD EPYC).", "rev-vdW-DF2 force constants of an adsorbate by finite differences in our DFT code (80 atoms): 345 s on 16 vCPUs (AMD EPYC)."]}